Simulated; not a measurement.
{"formula": "BP", "space_group": "P6_3mc", "property": "point defect", "of": {"defect": "N on P's site"}, "method": {"name": "HSE06 supercell at one k-point, with the atoms held where r²SCAN left them after a search in PBEsol, and corrected for its size", "program": "VASP 6.6.1, with our DFT code for the band gap and the permittivities, and pydefect 0.10.1 for the correction", "known_error": "This sort of defect wasn't checked systematically, but donors' levels deeper than 0.1 eV were 0.3 eV from measured ones on average, and anion vacancies' 0.5 eV."}, "notes": ["Charges from +2 to −2 were calculated, in a supercell of 72 atoms whose images lie 9.6 Å apart. There, at one mean-value k-point, away from Γ, VASP relaxed 14 defect structures with PBEsol, and then, with r²SCAN, the best at each charge that the defect held. A relaxation stops, often at its first step in the second functional, once it is predicted to gain under 4 meV more in the first or 8 meV in the second, and that gain is counted. One that runs out of steps may have up to 50 meV left. The size correction (after Kumagai and Oba) uses a static permittivity of 8.6 to 9.1 by axis.", "VASP then ran HSE06 on one of the defect's structures and on the perfect cell, with the atoms held. Those are the states that were stable in r²SCAN or might become so, and the hybrid hasn't tested any other charge. The valence-band top is the perfect cell's highest level, moved by r²SCAN's step from its k-point to the true top, and the gap of 1.7 eV is HSE06's by our DFT code.", "An electron that might trap itself beside it wasn't sought. Only the nearest neighbours are listed, so longer bonds may be left out.", "The remaining notes are on the crystal's structure and ground state.", "A real form can lie above another if it is made at high pressure or temperature. DFT can also misrank two forms, as r²SCAN puts rutile above anatase, and hcp Co above bcc.", "The gap in r²SCAN is typically 20 to 30% too narrow, by our tests."], "values": {"host_band_gap_eV": 1.71, "stable_charges": [0], "transition_levels": []}, "structure": {"cell": {"a": 3.191, "c": 5.295}, "sites": [["B", "2b", "1/3", "2/3", 0], ["P", "2b", "1/3", "2/3", 0.3742]], "relaxed_in": "r²SCAN", "starting_structure": "a calculated one from the Materials Project"}, "ground_state": {"method": "r²SCAN", "program": "our DFT code", "energy_above_hull_meV_per_atom": 14, "magnetic_order": "none"}, "notes_on_the_results": {"notes": ["The defect is neutral at every Fermi level, with no level found in the gap. No positive state was found to be stable in the gap. No negative state was found to be stable in the gap.", "Counting from the valence-band top, the study from r²SCAN's energies, in the same gap, has no level in the gap.", "At a charge of 0, it has 4 B at 1.69 to 1.73 Å, where P had 4 B at 1.96 Å.", "The remaining notes are on the crystal's structure and ground state.", "The crystal lies 14 meV per atom above another structure of this formula, a measured one (COD 9008835) in space group F-43m."]}, "run_times": {"this_property": ["Our DFT code, r²SCAN single point (4 atoms, 245 k-points): 3 s on 4 vCPUs (Intel Xeon 6975P-C).", "Our DFT code, HSE06 single point with band energies (4 atoms, 405 k-points, bands at 1 k-point): 20 s on 16 vCPUs (Intel Xeon).", "Our DFT code, r²SCAN single point with band energies (4 atoms, 486 k-points, bands at 4 k-points): 3 s on 4 vCPUs (Intel Xeon 6975P-C).", "Our DFT code, r²SCAN DFPT Γ-point phonons, permittivity and Born charges with their ground state (4 atoms, 405 k-points, further k-points of its own for the field's response): 23 s on 4 vCPUs (Intel Xeon).", "pydefect, finite-size charge corrections, 15 runs: 2 to 3 s each on 4 vCPUs (AMD EPYC), summing to 34 s.", "Its runs, timed or not, include those on the perfect crystal, and the semilocal search for the defect's structures."]}}